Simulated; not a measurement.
{"material": "amorphous SiO₂/largely crystalline HfO₂ with an oxide layer of 50% Ta and 50% Y", "family": "dipole layers between amorphous silica and largely crystalline hafnia", "design": {"dopant": "Y", "codopant": "Ta", "share": 50}, "added_cations_1e14_per_cm2": {"Ta": 3.63, "Y": 3.63}, "method": "Learned potentials made this structure. NEP89 quenched the two films, and PET-MAD relaxed them, and then, with every mass set to 25 u, melted the middle of the stack at 5000 K, held it at 3200 K for 4.5 ps, cooled it to 1400 K in 9 ps and then to 100 K, and relaxed it. r²SCAN at 500 eV (PAW, Γ point, dipole correction) then relaxed it for up to 12 steps, towards 0.12 eV/Å. Atoms tagged 0 stayed where the potentials put them, and those tagged 2 moved as one body. The undoped stacks' and crystalline oxides' values were calculated beforehand in the DFT code, with the same PAW files. A threshold shift is the vacuum step of a blank, which is the same stack with a layer of HfO₂, less this stack's.", "check_against_measurements": "This method missed its check: for six elements, differences between mean shifts were 0.32 V off, where 0.25 was allowed and predicting no change gives 0.44. That supports a large change's direction, and not its size. The other quantities are unchecked. Measured with Y alone, in other stacks: −0.14 V for 0.1 nm of its oxide, and −0.22 V for 0.7 nm (Zheng et al., IEEE Transactions on Electron Devices, 2022).", "limits": "There is no silicon channel, gate metal or fixed charge, and the layer was put at the interface by hand. The potentials have no explicit long-range electrostatics. PET-MAD's energies favour large dipoles more than r²SCAN's do, so it probably exaggerates differences between layers. The slab's free faces can set its gap. The melt's height is fixed by an assumed volume for each oxide, which the added thickness mostly repeats.", "note": "This is one small glass. Its step scatters from glass to glass by 0.6 to 1.2 V, depending on the layer, so only the mean of many is a prediction. A state's shares are as the DFT code divides it among the atoms, and another division would give other shares.", "zero_of_the_shifts": "The blank only adds HfO₂ to HfO₂, which should shift nothing, yet its vacuum step lies 0.26 ± 0.05 V from that of the stack with no layer, for an unknown cause. So the zero of these shifts is unsure by about that much, and those from the blank were mostly more negative than the measured ones. This layer's mean shift is negative from the blank and positive from the stack with no layer, so the calculation doesn't show which way it moves a threshold.", "threshold_shift_of_all_cells_V": {"mean": -0.255, "standard_error": 0.076, "cells": 125, "mean_from_the_stack_with_no_layer": 0.014}, "r2SCAN": {"vacuum_step_hafnia_less_silica_eV": -1.142, "slab_gap_eV": 4.019, "highest_filled_state_shares": {"O": 0.96, "Si": 0.0, "Hf": 0.04, "Y": 0.0, "Ta": 0.0}, "lowest_empty_state_shares": {"O": 0.39, "Si": 0.0, "Hf": 0.6, "Y": 0.0, "Ta": 0.01}, "threshold_shift_V": -0.498, "largest_force_left_eV_per_angstrom": 0.079, "dopants": {"Ta": {"effective_coordination_number": 4.9, "oxygen_bond_angstrom": 1.93, "share_of_its_oxygens_on_Si": 0.15, "share_of_its_oxygens_on_Hf": 0.8}, "Y": {"effective_coordination_number": 5.54, "oxygen_bond_angstrom": 2.282, "share_of_its_oxygens_on_Si": 0.48, "share_of_its_oxygens_on_Hf": 0.71}}, "Si_O_Si_bridges": 42, "oxygens_on_one_Si": 12, "O_O_bonds": 0}, "HSE06_on_that_structure": {"vacuum_step_hafnia_less_silica_eV": -1.241, "slab_gap_eV": 5.041}, "structure_from_the_learned_potentials": {"cell_angstrom": [10.5, 10.5, 29.0], "elements": "O O Si O Si O Si O O O O Si O Si O O Si O O O O O O Si O O O O Si O O O Si Si Si O O Si O O Si O Si O O Si Si O O Si O Si Si O Si Si O O O O O O O O O O O Si O O Si Si O O Hf Hf O O O Hf Hf O O O O Hf Hf O Hf O Hf Hf O O O O O O O Hf Hf O O O O O O O O O Hf Hf O O O Hf Hf O O Hf O Hf O O O O Hf O Hf Hf O Hf Hf O O O O O Hf O Hf O O O O O Y O O Ta Y Ta O O O Ta O O Ta O O O O Y Y O O O", "tags": "000011001110110101010000001100001000010110110011101011110100011001001010111221221112122122212111212211112111122112121222212221112221122212121221111111111111111111111111", "positions_angstrom": [[2.664, 7.051, 7.24], [5.564, 3.476, 7.711], [6.219, 0.589, 6.741], [2.446, 10.055, 8.651], [4.142, 4.109, 11.529], [8.395, 10.126, 9.942], [6.163, 3.412, 6.21], [1.375, 8.033, 5.207], [9.908, 8.311, 11.346], [6.798, 6.991, 9.914], [0.376, 5.713, 11.198], [8.824, 4.387, 7.028], [7.882, 4.644, 12.179], [7.458, 3.746, 13.417], [7.292, 1.156, 7.853], [4.98, 5.378, 12.091], [5.41, 6.345, 5.717], [4.189, 7.37, 9.413], [6.736, 7.254, 5.408], [0.367, 10.188, 9.802], [0.376, 8.959, 7.458], [8.032, 5.595, 7.708], [9.531, 3.603, 8.269], [0.558, 3.048, 8.291], [3.46, 4.846, 8.289], [6.916, 9.828, 6.006], [8.663, 3.442, 14.511], [6.543, 1.252, 10.61], [0.179, 8.973, 5.86], [4.008, 6.889, 5.023], [3.392, 2.081, 8.311], [5.607, 4.732, 5.393], [1.152, 4.252, 11.226], [7.649, 8.38, 6.198], [3.836, 6.4, 8.167], [9.908, 4.815, 5.888], [5.872, 1.86, 5.744], [9.698, 9.856, 10.824], [5.21, 6.528, 7.316], [1.292, 7.751, 9.633], [7.874, 9.45, 14.032], [7.77, 8.082, 7.809], [5.519, 8.109, 10.009], [9.378, 6.738, 9.428], [9.162, 8.438, 5.561], [3.307, 0.58, 7.689], [7.956, 6.81, 8.743], [5.264, 8.262, 11.58], [6.844, 9.493, 15.284], [0.934, 4.253, 5.782], [7.406, 10.3, 12.7], [4.21, 3.451, 8.575], [7.046, 0.307, 9.385], [3.986, 3.172, 12.845], [1.145, 9.176, 8.843], [6.37, 0.944, 12.217], [0.987, 2.714, 5.161], [4.671, 3.443, 10.141], [1.383, 4.032, 7.312], [1.86, 5.415, 5.149], [4.829, 0.07, 7.437], [0.932, 3.27, 9.884], [0.866, 3.604, 12.682], [2.594, 0.757, 6.234], [7.766, 3.491, 6.229], [6.706, 2.308, 13.083], [0.278, 0.039, 5.353], [2.464, 6.873, 5.62], [8.137, 7.972, 13.521], [0.528, 1.597, 7.542], [0.048, 7.087, 10.456], [1.073, 1.298, 6.012], [10.005, 5.906, 15.02], [7.114, 6.788, 16.158], [8.489, 5.519, 19.737], [2.386, 8.681, 23.556], [0.916, 8.684, 22.163], [9.578, 1.602, 18.069], [8.886, 8.692, 21.956], [2.388, 1.679, 23.556], [9.373, 8.667, 19.823], [10.15, 10.479, 20.431], [5.235, 7.138, 20.406], [1.24, 10.432, 23.977], [4.746, 1.878, 18.051], [2.387, 5.177, 23.554], [10.304, 3.43, 22.441], [2.127, 5.31, 15.221], [7.641, 5.182, 23.54], [3.685, 6.93, 23.926], [5.05, 6.931, 22.451], [3.66, 1.469, 19.714], [3.684, 10.43, 23.931], [1.37, 4.947, 18.168], [2.303, 10.301, 13.243], [1.578, 7.511, 16.502], [8.887, 1.681, 21.958], [0.372, 8.664, 14.227], [0.919, 5.18, 22.158], [5.048, 10.431, 22.453], [4.493, 5.364, 19.85], [5.369, 7.365, 13.966], [2.816, 10.154, 19.43], [0.587, 8.567, 18.882], [3.632, 8.685, 21.97], [6.01, 9.51, 9.351], [10.046, 6.795, 20.406], [9.752, 3.45, 20.121], [7.137, 3.397, 16.782], [6.162, 8.682, 22.157], [5.051, 3.43, 22.45], [1.068, 3.555, 14.727], [3.048, 6.866, 19.151], [6.164, 1.679, 22.164], [8.951, 5.174, 17.88], [10.306, 6.931, 22.439], [2.159, 8.501, 19.974], [8.937, 6.934, 23.908], [6.494, 10.429, 23.975], [7.639, 8.682, 23.542], [8.89, 5.183, 21.955], [8.272, 5.17, 15.967], [1.24, 3.431, 23.977], [8.936, 10.434, 23.919], [3.636, 1.678, 21.97], [4.677, 3.366, 20.313], [0.441, 3.275, 18.435], [1.982, 2.326, 19.159], [7.642, 1.68, 23.546], [10.302, 10.434, 22.443], [3.684, 3.427, 23.926], [6.133, 8.843, 19.573], [8.726, 1.388, 19.832], [6.164, 5.182, 22.156], [6.495, 3.435, 23.971], [1.243, 6.928, 23.972], [7.074, 2.36, 19.402], [8.935, 3.433, 23.912], [2.729, 5.998, 17.303], [3.636, 5.177, 21.97], [4.013, 8.741, 13.229], [0.918, 1.682, 22.161], [6.496, 6.933, 23.97], [5.17, 10.431, 20.365], [10.004, 0.329, 12.08], [10.454, 3.373, 16.399], [8.989, 1.78, 15.959], [4.914, 0.342, 12.609], [4.319, 4.683, 17.98], [0.433, 10.451, 13.664], [6.881, 6.573, 12.428], [1.062, 7.013, 14.837], [2.808, 2.889, 15.232], [0.573, 1.465, 14.735], [6.562, 4.78, 14.388], [5.96, 3.299, 18.256], [5.498, 8.674, 17.738], [4.324, 6.646, 16.143], [5.668, 8.058, 15.938], [7.822, 10.033, 19.401], [2.688, 4.72, 11.136], [6.502, 4.967, 19.341], [9.085, 10.418, 14.639], [3.712, 1.343, 14.133], [4.281, 5.358, 14.246], [2.62, 7.279, 13.591], [7.75, 7.433, 19.48], [4.266, 9.447, 15.034]]}, "structure_after_r2SCAN": {"cell_angstrom": [10.5, 10.5, 29.0], "elements": "O O Si O Si O Si O O O O Si O Si O O Si O O O O O O Si O O O O Si O O O Si Si Si O O Si O O Si O Si O O Si Si O O Si O Si Si O Si Si O O O O O O O O O O O Si O O Si Si O O Hf Hf O O O Hf Hf O O O O Hf Hf O Hf O Hf Hf O O O O O O O Hf Hf O O O O O O O O O Hf Hf O O O Hf Hf O O Hf O Hf O O O O Hf O Hf Hf O Hf Hf O O O O O Hf O Hf O O O O O Y O O Ta Y Ta O O O Ta O O Ta O O O O Y Y O O O", "tags": "000011001110110101010000001100001000010110110011101011110100011001001010111221221112122122212111212211112111122112121222212221112221122212121221111111111111111111111111", "positions_angstrom": [[2.664, 7.051, 7.24], [5.564, 3.476, 7.711], [6.219, 0.589, 6.741], [2.446, 10.055, 8.651], [4.136, 4.129, 11.505], [8.393, 10.12, 9.925], [6.163, 3.412, 6.21], [1.375, 8.033, 5.207], [9.913, 8.326, 11.322], [6.799, 6.996, 9.894], [0.381, 5.723, 11.182], [8.824, 4.387, 7.028], [7.848, 4.627, 12.036], [7.435, 3.765, 13.301], [7.292, 1.156, 7.853], [4.963, 5.429, 11.992], [5.41, 6.345, 5.717], [4.19, 7.383, 9.399], [6.736, 7.254, 5.408], [0.364, 10.202, 9.78], [0.376, 8.959, 7.458], [8.032, 5.595, 7.708], [9.531, 3.603, 8.269], [0.558, 3.048, 8.291], [3.46, 4.846, 8.289], [6.916, 9.828, 6.006], [8.633, 3.469, 14.392], [6.538, 1.265, 10.565], [0.179, 8.973, 5.86], [4.008, 6.889, 5.023], [3.392, 2.081, 8.311], [5.607, 4.732, 5.393], [1.138, 4.251, 11.198], [7.649, 8.38, 6.198], [3.836, 6.4, 8.167], [9.908, 4.815, 5.888], [5.872, 1.86, 5.744], [9.698, 9.868, 10.802], [5.21, 6.528, 7.316], [1.307, 7.764, 9.635], [7.866, 9.448, 13.962], [7.77, 8.082, 7.809], [5.527, 8.12, 9.978], [9.398, 6.75, 9.403], [9.162, 8.438, 5.561], [3.307, 0.58, 7.689], [7.966, 6.81, 8.738], [5.277, 8.302, 11.539], [6.859, 9.488, 15.228], [0.934, 4.253, 5.782], [7.367, 10.311, 12.65], [4.21, 3.451, 8.575], [7.053, 0.306, 9.364], [4.009, 3.25, 12.867], [1.145, 9.18, 8.838], [6.342, 0.958, 12.165], [0.987, 2.714, 5.161], [4.66, 3.423, 10.14], [1.383, 4.032, 7.312], [1.86, 5.415, 5.149], [4.829, 0.07, 7.437], [0.938, 3.262, 9.871], [0.828, 3.585, 12.631], [2.594, 0.757, 6.234], [7.766, 3.491, 6.229], [6.671, 2.317, 13.034], [0.278, 0.039, 5.353], [2.464, 6.873, 5.62], [8.14, 7.982, 13.432], [0.528, 1.597, 7.542], [0.055, 7.099, 10.444], [1.073, 1.298, 6.012], [9.977, 5.928, 14.892], [7.111, 6.793, 16.072], [8.362, 5.534, 19.608], [2.236, 8.691, 23.393], [0.766, 8.694, 21.999], [9.485, 1.636, 17.932], [8.737, 8.702, 21.792], [2.238, 1.689, 23.392], [9.257, 8.677, 19.641], [10.03, 10.48, 20.272], [5.117, 7.144, 20.25], [1.091, 10.442, 23.813], [4.635, 1.894, 17.876], [2.237, 5.187, 23.39], [10.154, 3.44, 22.277], [2.099, 5.322, 15.08], [7.491, 5.193, 23.377], [3.535, 6.94, 23.762], [4.9, 6.942, 22.287], [3.538, 1.482, 19.532], [3.534, 10.44, 23.768], [1.332, 4.943, 18.018], [2.304, 10.396, 13.253], [1.541, 7.538, 16.353], [8.737, 1.692, 21.795], [0.369, 8.708, 14.138], [0.769, 5.19, 21.994], [4.898, 10.441, 22.289], [4.39, 5.372, 19.693], [5.359, 7.403, 13.886], [2.711, 10.163, 19.23], [0.481, 8.572, 18.717], [3.483, 8.695, 21.807], [6.02, 9.512, 9.313], [9.923, 6.807, 20.246], [9.65, 3.468, 20.008], [7.048, 3.392, 16.639], [6.012, 8.693, 21.993], [4.901, 3.441, 22.286], [1.014, 3.574, 14.667], [2.949, 6.898, 18.99], [6.015, 1.69, 22.0], [8.902, 5.149, 17.784], [10.156, 6.942, 22.275], [2.051, 8.526, 19.812], [8.788, 6.945, 23.745], [6.344, 10.44, 23.811], [7.49, 8.693, 23.378], [8.74, 5.194, 21.792], [8.271, 5.171, 15.852], [1.09, 3.442, 23.813], [8.786, 10.444, 23.755], [3.487, 1.688, 21.806], [4.555, 3.369, 20.144], [0.319, 3.323, 18.309], [1.854, 2.335, 19.01], [7.492, 1.69, 23.383], [10.152, 10.444, 22.28], [3.535, 3.437, 23.762], [6.028, 8.86, 19.455], [8.611, 1.395, 19.675], [6.015, 5.193, 21.992], [6.345, 3.445, 23.808], [1.093, 6.939, 23.808], [6.96, 2.362, 19.256], [8.785, 3.443, 23.748], [2.665, 6.024, 17.157], [3.486, 5.188, 21.806], [4.008, 8.799, 13.155], [0.768, 1.693, 21.998], [6.346, 6.944, 23.806], [5.038, 10.448, 20.212], [9.998, 0.368, 12.036], [10.316, 3.45, 16.286], [8.902, 1.789, 15.839], [4.874, 0.382, 12.538], [4.239, 4.692, 17.824], [0.422, 10.508, 13.627], [6.882, 6.569, 12.373], [1.042, 7.035, 14.69], [2.713, 2.853, 15.209], [0.463, 1.511, 14.716], [6.561, 4.833, 14.255], [5.858, 3.306, 18.101], [5.418, 8.701, 17.625], [4.299, 6.659, 16.038], [5.658, 8.058, 15.847], [7.707, 10.053, 19.244], [2.673, 4.713, 11.121], [6.395, 4.967, 19.189], [9.07, 10.414, 14.56], [3.767, 1.369, 14.175], [4.258, 5.413, 14.138], [2.614, 7.332, 13.477], [7.629, 7.438, 19.338], [4.288, 9.48, 14.963]]}, "run_times": ["melt and quench of 2 cells with the learned potential PET-MAD, 64 runs (168 atoms): 2,266 to 6,217 s each on 4 vCPUs (AMD EPYC, Intel Xeon).", "r²SCAN relaxation, 128 runs (168 atoms): 132 to 744 s each on 16 vCPUs (AMD EPYC, Intel Xeon).", "HSE06 single point, 4 runs (168 atoms): 416 to 631 s each on 16 vCPUs (AMD EPYC)."]}